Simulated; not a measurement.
{"formula": "C5H9LuN2O8", "space_group": "C222_1", "property": "large polarons", "method": {"name": "r²SCAN+rVV10, by Fröhlich's model and Feynman's solution of it, from the band masses, the Born charges and the vibrations at Γ, with the response to a field in r²SCAN", "program": "dft", "known_error": "In our tests on six simple semiconductors and halides, the electrons' coupling lay within 20% of the value that follows from measurements in five (listed by Devreese, arXiv:cond-mat/0004497) and was half of it in CuCl (whose measured phonon we took from memory), and holes, edges of d or f bands and compounds of Pb, Bi or Po weren't tested."}, "notes": ["Masses are in electron masses, at the polar phonons' energy from each band edge, and α is the Fröhlich coupling. The model leaves out short-range forces, which can trap a carrier whatever its α.", "Here k is in the reciprocal vectors of the cell that is given.", "The remaining notes are on the crystal's structure and ground state.", "The gap in r²SCAN+rVV10 is typically 20 to 30% too narrow, by our tests."], "caution": "Some of these results are doubtful; see the notes after them.", "structure": {"cell": {"a": 6.561, "b": 18.155, "c": 8.287}, "sites": [["N", "8c", 0.1417, 0.0603, 0.1662], ["H", "4a", 0.747, 0, 0], ["H", "4b", 0, 0.1537, 0.25], ["H", "4b", 0, 0.8111, 0.25], ["H", "8c", 0.1605, 0.0046, 0.1724], ["H", "8c", 0.2093, 0.2088, 0.4417], ["H", "8c", 0.2396, 0.0915, 0.0994], ["Lu", "4b", 0, 0.3567, 0.25], ["C", "4a", 0.5788, 0, 0], ["C", "4b", 0, 0.0937, 0.25], ["C", "4b", 0, 0.8717, 0.25], ["C", "8c", 0.2343, 0.2554, 0.5251], ["O", "8c", 0.013, 0.4491, 0.4284], ["O", "8c", 0.1669, 0.096, 0.7275], ["O", "8c", 0.173, 0.3178, 0.4816], ["O", "8c", 0.177, 0.257, 0.1565]], "relaxed_in": "r²SCAN+rVV10", "starting_structure": "a measured one from the Crystallography Open Database"}, "values": {"electron_frohlich_coupling": 11.0, "electron_polaron_binding_meV": null, "electron_polaron_mass_m_e": null, "hole_frohlich_coupling": null, "hole_polaron_binding_meV": null, "hole_polaron_mass_m_e": null, "mean_longitudinal_polar_phonon_meV": 45}, "ground_state": {"method": "r²SCAN+rVV10", "program": "dft", "energy_above_hull_meV_per_atom": 121, "magnetic_order": "none"}, "notes_on_the_results": {"notes": ["ε∞ is 2.53 and ε₀ is 6.01, and 1/ε∞ − 1/ε₀, as a mean over directions, is 0.229. The longitudinal polar modes that screen most lie between 23 and 206 meV. One mean stands for them only roughly.", "Electrons, at a point near k = (0.42, 1, 0): the conductivity mass is 5.5, and α uses ⟨√m⟩² = 6.5. Summed over the polar modes, α is 10.97, and with a mean phonon of 45 meV the length √(ħ/2mω) is 3.6 Å. The polaron is bound by 705 meV, and its mass is 1500. With the band's anisotropy, the coupling adds to the polaron's mass, to first order, as α = 14.31 would in a round band. By direction and band, the masses run from about 2.4 to 20 or more, so one mass stands for them only roughly. The polaron's binding and mass count as no value, since so strongly coupled a carrier may well trap itself and hop, which a large polaron's model doesn't describe.", "Holes, at the zone-boundary point k = (0.5, 0.5, 0): the conductivity mass is 4.8, and α uses ⟨√m⟩² = 5.0. Summed over the polar modes, α is 9.75, and with a mean phonon of 45 meV the length √(ħ/2mω) is 4.1 Å. The polaron is bound by 580 meV, and its mass is 870. With the band's anisotropy, the coupling adds to the polaron's mass, to first order, as α = 13.93 would in a round band. By direction and band, the masses run from about 1.9 to 29 or more, so one mass stands for them only roughly. The polaron's binding and mass are unsure, since so strongly coupled a carrier may well trap itself and hop, which a large polaron's model doesn't describe. None of these numbers for the holes counts as a value, since in some directions their band turns back short of the energy at which its mass is fitted, so that the fitted masses jump from one direction to the next, and since in r²SCAN+rVV10 another valley at Γ, or a flat stretch of the band, lies within 0.05 eV of their edge, and the model leaves that out.", "Each band within 0.12 eV of an edge is calculated out to 0.4 Å⁻¹ from it, and interpolated smoothly between the calculated directions. The conductivity mass is from the carriers' mean squared speed in those bands, by Boltzmann's weights. Their kT is set to two fifths of the phonons' energy, so that a parabolic band's current would be carried at that energy.", "For the coupling and the range of masses, a band is taken as a parabola in each direction, which understates α and the polaron's mass where it flattens further out. Where it doesn't reach the phonons' energy, the parabola is fitted where it comes nearest to that, and is rough. In the coupling, a split-off band counts by its Boltzmann factor at 300 K, or is left out if it's over 0.04 eV away and flat in some direction. A polaron's mass is the conductivity mass times the factor that Feynman's whole solution gives for the ellipsoid that best fits its band.", "The lowest vibration at Γ, at 49 cm⁻¹, is too near zero to tell whether the crystal would distort."]}, "run_times": {"this_property": ["r²SCAN+rVV10 finite-difference Γ-point phonons with their ground state (50 atoms, 24 k-points): 12 min on 16 vCPUs (Intel Xeon).", "r²SCAN DFPT permittivity and Born charges with their ground state (50 atoms, 24 k-points, further k-points of its own for the field's response): 34 s on 16 vCPUs (Intel Xeon).", "r²SCAN+rVV10 single point with band energies, 4 runs (50 atoms, 24 k-points): from 6 s (bands at 4 k-points) to 55 s (bands at 91 k-points) on 16 vCPUs, summing to 98 s.", "Together these used 3.8 vCPU-hours."]}}